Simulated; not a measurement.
{"formula": "Ba2BiZnO6", "space_group": "Fm-3m", "property": "electric field gradients and quadrupole couplings", "method": {"name": "r²SCAN", "program": "dft", "known_error": "In our tests on 74 crystals, none a known magnet or with a U, 83 quadrupole couplings lay typically 10% from the measured ones, but small ones can be far off, and in four salts with nearly degenerate d orbitals Fe's Mössbauer splittings were mostly 1.6 to 3 times too large."}, "notes": ["The gradients are for atoms at rest. Vzz is the tensor's principal value of largest size. A coupling is the size of eQVzz/h, for the isotope's tabulated quadrupole moment Q (Stone, IAEA, INDC(NDS)-0833, 2021).", "Spin–orbit coupling is left out, which can move the gradients at and beside Bi. In our tests it moved some heavy elements' by next to nothing, and Bi's in Bi₂Se₃ by over half.", "The gradients are those of the magnetic state, whose order, uneven filling of the orbitals or slight distortion can give a site a gradient or an asymmetry that the structure's symmetry forbids. Where it makes a site's atoms differ, the largest is given. An NQR line leaves out the hyperfine field of that order, which would split it.", "The remaining notes are on the crystal's structure and ground state.", "r²SCAN can give a metal moments that are too large, or that the real one lacks, and can choose the wrong order."], "caution": "The crystal's structure or ground state is in some doubt; see the notes after the results.", "values": {"sites": {"Ba": {"Vzz_1e21_V_per_m2": 0.0}, "Bi": {"Vzz_1e21_V_per_m2": 0.0}, "Zn": {"Vzz_1e21_V_per_m2": 0.0}, "O": {"Vzz_1e21_V_per_m2": 13.4, "asymmetry": 0.0, "Vzz_axis": "along ⟨100⟩ (along its bonds to Bi and Zn)", "isotope": "17O", "quadrupole_coupling_size_MHz": 8.31, "highest_NQR_line_MHz": 2.49}}}, "structure": {"cell": {"a": 8.306}, "sites": [["Ba", "8c", 0.25, 0.25, 0.25], ["Bi", "4a", 0, 0, 0], ["Zn", "4b", 0.5, 0.5, 0.5], ["O", "24e", 0.2522, 0, 0]], "relaxed_in": "r²SCAN", "starting_structure": "a calculated one from the Open Quantum Materials Database"}, "ground_state": {"method": "r²SCAN", "program": "dft", "energy_above_hull_meV_per_atom": 69, "magnetic_order": "ferromagnetic"}, "notes_on_the_results": {"notes": ["Among the atoms of O, Vzz lies along 3 different directions.", "By Löwdin's projections, O's p orbital along the axis of Vzz holds 1.47 electrons, and the two across it 1.77 each on average. These counts move charge from anions to cations, so they compare only between sites with like neighbours, and to about 0.03 electron. In our tests such counts followed large changes of a gradient, but not always those of about 10%.", "The remaining notes are on the crystal's structure and ground state.", "The crystal's carriers and moments are those of holes in its anions' p bands. A functional without exact exchange spreads such holes too far, and so can a hybrid on the same symmetric structure. A real crystal would probably trap them, on single anions or in bonds between two, and not be a magnetic metal."]}, "run_times": {"this_property": ["r²SCAN single point with electric field gradients, 2 runs (10 atoms, spin-polarised): 11 s (11×11×11 k-mesh) and 20 s (14×14×14 k-mesh) on 16 vCPUs (AMD EPYC).", "r²SCAN single point (10 atoms, 9×9×9 k-mesh, spin-polarised): 37 s on 4 vCPUs (Intel Xeon).", "Together these used 11 vCPU-minutes."]}}